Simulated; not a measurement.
{"formula": "K3GdF6", "space_group": "P2_1/c", "property": "the electronic and static permittivities, Born charges and optical vibrations at Γ", "method": {"name": "the dielectric response, starting from the crystal as relaxed in HSE06", "program": "our DFT code", "as_run": ["Our DFT code calculated the response to a field and the vibrations at Γ by perturbation theory in HSE06, for the relaxed crystal, in its magnetic order. The force constants come from a coarser k-mesh than usual, on which soft polar vibrations come out too soft."], "in_general": "Perturbation theory gives the electronic permittivity and, except in most magnets, the Born charges. Where it can't take the ground state's functional, another stands in. Harmonic vibrations give the ions' part. Against measurements, r²SCAN's electronic permittivity was typically 5% off (HSE06's 2%), at worst 31% high or 66% low, and the top frequency 3%. Across 120 crystals, r²SCAN's static permittivity was typically 4% off below 20, and 21% above. Our DFT code gives the electrons' response and force constants. A repeat uses VASP. Our own scripts take slopes where runs give only forces or Berry phases, impose symmetry and sum rules, find the modes, and apply Gonze and Lee's formulas."}, "notes": ["Our DFT code calculated the response to a field and the vibrations at Γ by perturbation theory in HSE06, for the relaxed crystal, in its magnetic order. The force constants come from a coarser k-mesh than usual, on which soft polar vibrations come out too soft."], "caution": "Some of these results are doubtful; see the notes after them.", "values": {"electronic_permittivity": null, "static_permittivity": null, "refractive_index": null, "birefringence": null, "lowest_optical_vibration_at_Γ_in_cm⁻¹": null, "highest_vibration_at_Γ_without_the_longitudinal_shift_in_cm⁻¹": null, "highest_vibration_at_Γ_with_the_longitudinal_shift_in_cm⁻¹": null}, "structure": {"cell": {"a": 6.393, "b": 6.647, "c": 11.059, "beta": 124.06}, "sites": [["K", "2a", 0, 0, 0], ["K", "4e", 0.2235, 0.051, 0.7412], ["Gd", "2d", 0.5, 0, 0.5], ["F", "4e", 0.1674, 0.1778, 0.4499], ["F", "4e", 0.249, 0.7305, 0.4206], ["F", "4e", 0.3971, 0.0687, 0.2759]], "relaxed_in": "HSE06", "starting_structure": "a calculated one from the Materials Project"}, "notes_on_the_results": {"notes": ["This tool's values are printed only as calculated, and are too unsure to count as results. It has a soft vibration that may be polar, which may need a finer k-mesh than is used for a cell of this size.", "Electronic permittivity ε∞, with the ions held: 1.89 along b, and from 1.88 to 1.90 in the plane of a and c, with a mean of 1.89. Well below the gap and above the vibrations, the mean gives a refractive index of 1.375, and the birefringence is 0.008.", "Born charges in e, as means over directions: K1 +1.19, K2 +1.15, Gd +3.42, F1 −1.15 (principal values −1.68, −0.91 and −0.87), F2 −1.15 (principal values −1.71, −0.90 and −0.85), F3 −1.15 (principal values −1.65, −0.97 and −0.83).", "The static permittivity is too unsure to count as a result. A polar vibration, at 17 cm⁻¹, is too near zero to tell whether the crystal would distort, since for such a vibration a real frequency under 38 cm⁻¹ can't be told from an imaginary one. As calculated, the static permittivity would be 9.49 along b, and from 7.21 to 75.1 in the plane of a and c, with a mean of 30.6. The polar vibrations' mean frequency, weighted by what each adds and taken over inverse squares, is only roughly 19 cm⁻¹.", "Optical vibrations at Γ, without the longitudinal shift, run from 17 to 452 cm⁻¹, and number 57. The lowest one's kinetic energy is 58% F, 23% K and 18% Gd, and the highest one's 100% F. With the field that a long polar wave brings, the polar vibrations reach 430 cm⁻¹ at most, so the highest frequency is still the 452 of one that isn't polar."], "on_the_method": {"caveats": ["This tool's values are printed only as calculated, and are too unsure to count as results. It has a soft vibration that may be polar, which may need a finer k-mesh than is used for a cell of this size.", "The static permittivity is too unsure to count as a result. A polar vibration, at 17 cm⁻¹, is too near zero to tell whether the crystal would distort, since for such a vibration a real frequency under 38 cm⁻¹ can't be told from an imaginary one."]}}, "run_times": {"this_calculation": ["Our DFT code, HSE06 DFPT Γ-point phonons with their ground state (20 atoms, 12 k-points, spin-polarised): 51 min on 32 vCPUs (AMD EPYC).", "Our DFT code, HSE06 single point (20 atoms, 8 k-points, spin-polarised): 35 s on 16 vCPUs (AMD EPYC).", "Our DFT code, HSE06 DFPT permittivity and Born charges with their ground state (20 atoms, 8 k-points, spin-polarised): 13 min on 32 vCPUs (AMD EPYC).", "Together these used 35 vCPU-hours."]}}